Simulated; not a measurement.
{"formula": "MoFe4Rh", "space_group": "F-43m", "property": "Bader charges", "method": {"name": "r²SCAN, with Bader's analysis of the density", "program": "our DFT code", "known_error": "In our tests on over 100 crystals, our DFT code's and VASP's mean charges of an element differed by 0.01 e in the median, and by about 0.3 e at most, in perchlorates, where our DFT code's match a calculation with all the electrons."}, "notes": ["A Bader charge is not an oxidation state: in a salt it's usually smaller, and in an alloy it also counts how the atoms share the space.", "Our own script averages the atoms' charges, and gives any maximum of the density on a bond between two like atoms of a non-metal or metalloid to those atoms.", "Electrons between the atoms, as in an electride, count as an atom's unless the density has a maximum there.", "The remaining notes are on the crystal's structure and ground state.", "r²SCAN puts the magnetic metals Cr, Fe and Co too low in energy beside many of their compounds, so one that has been made can seem unstable, most of all where that element is among its competing phases.", "r²SCAN can give a metal moments that are too large, or that the real one lacks, and can choose the wrong order."], "structure": {"cell": {"a": 6.713}, "sites": [["Mo", "4a", 0, 0, 0], ["Fe", "16e", 0.6254, 0.6254, 0.6254], ["Rh", "4c", 0.25, 0.25, 0.25]], "relaxed_in": "r²SCAN", "starting_structure": "a calculated one from the Alexandria database"}, "values": {"mean_charges_e": {"Mo": 0.63, "Fe": 0.01, "Rh": -0.66}, "mean_basin_volumes_Å3": {"Mo": 14.8, "Fe": 11.0, "Rh": 16.8}}, "ground_state": {"method": "r²SCAN", "program": "our DFT code", "energy_above_hull_meV_per_atom": 173, "magnetic_order": "ferrimagnetic"}, "run_times": {"this_property": ["Our DFT code, r²SCAN single point with Bader charges (6 atoms, 11×11×11 k-mesh, spin-polarised): 60 s on 4 vCPUs (AMD EPYC)."]}}